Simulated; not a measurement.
{"formula": "CsCo2PaO6", "space_group": "Cmcm", "property": "electric field gradients and quadrupole couplings", "method": {"name": "r²SCAN+U (U = 2.3 eV on Co)", "program": "dft", "known_error": "In our tests on 74 crystals, none a known magnet or with a U, 83 quadrupole couplings lay typically 10% from the measured ones, but small ones can be far off, and in four salts with nearly degenerate d orbitals Fe's Mössbauer splittings were mostly 1.6 to 3 times too large."}, "notes": ["The gradients are for atoms at rest. Vzz is the tensor's principal value of largest size. A coupling is the size of eQVzz/h, for the isotope's tabulated quadrupole moment Q (Stone, IAEA, INDC(NDS)-0833, 2021). A site's number counts its element's sites in the structure's order.", "Spin–orbit coupling is left out, which can move the gradients at and beside Pa. In our tests it moved some heavy elements' by next to nothing, and Bi's in Bi₂Se₃ by over half.", "The gradients are those of the magnetic state, whose order, uneven filling of the orbitals or slight distortion can give a site a gradient or an asymmetry that the structure's symmetry forbids. Where it makes a site's atoms differ, the largest is given. An NQR line leaves out the hyperfine field of that order, which would split it.", "The remaining notes are on the crystal's structure and ground state.", "Few compounds of Pa have been made, so a missing competing phase is likelier than usual.", "In our tests on oxides, the gap in r²SCAN with a U missed measured ones by 0.5 eV on average, and was about as often too wide as too narrow.", "With spin–orbit coupling a gap in r²SCAN+U is usually too narrow, so it needn't be nearer the real one than the gap without.", "r²SCAN+U can choose the wrong magnetic order, or give one to a crystal that really has none."], "caution": "Some of these results are doubtful; see the notes after them.", "structure": {"cell": {"a": 8.658, "b": 11.894, "c": 6.948}, "sites": [["Cs", "4c", 0, 0.1062, 0.25], ["Co", "8g", 0.1612, 0.3845, 0.25], ["Pa", "4c", 0, 0.6637, 0.25], ["O", "8f", 0, 0.3424, 0.066], ["O", "8g", 0.1762, 0.5343, 0.25], ["O", "8g", 0.1777, 0.7922, 0.25]], "relaxed_in": "r²SCAN+U (U = 2.3 eV on Co)", "starting_structure": "a calculated one from the Alexandria database"}, "values": {"sites": {"Cs": {"Vzz_1e21_V_per_m2": -13.3, "asymmetry": 0.95, "isotope": "133Cs", "quadrupole_coupling_size_MHz": 1.1, "highest_NQR_line_MHz": 0.213}, "Co": {"Vzz_1e21_V_per_m2": 8.83, "asymmetry": 0.77, "Vzz_axis": "at 31° to its shortest bond (to O)", "isotope": "59Co", "quadrupole_coupling_size_MHz": 89.7, "highest_NQR_line_MHz": 18.0}, "Pa": {"Vzz_1e21_V_per_m2": null}, "O1": {"Vzz_1e21_V_per_m2": -3.82, "asymmetry": 0.37, "isotope": "17O", "quadrupole_coupling_size_MHz": 2.36, "highest_NQR_line_MHz": 0.691}, "O2": {"Vzz_1e21_V_per_m2": 3.0, "asymmetry": 0.01, "isotope": "17O", "quadrupole_coupling_size_MHz": 1.86, "highest_NQR_line_MHz": 0.558}, "O3": {"Vzz_1e21_V_per_m2": 2.78, "asymmetry": 0.04, "isotope": "17O", "quadrupole_coupling_size_MHz": 1.72, "highest_NQR_line_MHz": 0.516}}}, "ground_state": {"method": "r²SCAN+U", "program": "dft", "energy_above_hull_meV_per_atom": 123, "magnetic_order": "antiferromagnetic"}, "notes_on_the_results": {"notes": ["In 10²¹ V/m², Vzz comes out as +3.73 (asymmetry 0.01) at Pa. That isn't given as a value, since the f shell may be partly filled, and this calculation can't be relied on for which of its orbitals are filled.", "By Löwdin's projections, Co's d orbitals hold 6.96 electrons, and dxy + dx²−y² − (dxz + dyz)/2 − dz² is +0.58, with z along the axis of Vzz. These counts move charge from anions to cations, so they compare only between sites with like neighbours, and to about 0.03 electron. A positive imbalance makes Vzz more positive, but uneven p orbitals, which aren't counted, often outweigh it.", "Where the asymmetry is near 1, Vzz's sign and axis say little.", "The remaining notes are on the crystal's structure and ground state.", "The electrons with a U may settle in several states, and this is the lowest that a search found in this cell.", "The ground state's band edges weren't searched for again with spin–orbit coupling, so its gap with that may be too wide."]}, "run_times": {"this_property": ["r²SCAN+U single point with electric field gradients (40 atoms, 96 k-points, spin-polarised): 2.3 min on 16 vCPUs (Intel Xeon).", "r²SCAN+U single point (40 atoms, 96 k-points, spin-polarised): 3.1 min on 16 vCPUs (Intel Xeon).", "Together these used 87 vCPU-minutes."]}}